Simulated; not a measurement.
{"formula": "Fr2PoBr4Cl2", "space_group": "I4/mmm", "property": "electric field gradients and quadrupole couplings", "method": {"name": "r²SCAN+rVV10", "program": "dft", "known_error": "In our tests on 74 crystals, 83 quadrupole couplings of various elements lay typically 10% from the measured ones, and within 25% four times in five, though small ones can be far off."}, "notes": ["The gradients are for atoms at rest. Vzz is the tensor's principal value of largest size. A coupling is the size of eQVzz/h, for the isotope's tabulated quadrupole moment Q (Stone, IAEA, INDC(NDS)-0833, 2021).", "Spin–orbit coupling is left out, which can move the gradients at and beside Po. In our tests it moved some heavy elements' by next to nothing, and Bi's in Bi₂Se₃ by over half.", "We haven't compared a gradient at Fr and Po with measurement, so the known error doesn't cover it.", "The remaining notes are on the crystal's structure and ground state.", "Nearly all the compounds of Fr and Po from which the hull is built are copies of like elements' compounds, so a missing competing phase is likelier than usual.", "Without spin–orbit coupling, the gap in r²SCAN+rVV10 of a compound of Pb, Bi or Po can be far wider than the real one, as it is in PbTe and Bi₂Te₃.", "With spin–orbit coupling a gap in r²SCAN+rVV10 is usually too narrow, so it needn't be nearer the real one than the gap without."], "structure": {"cell": {"a": 7.696, "c": 10.942}, "sites": [["Fr", "4d", 0, 0.5, 0.25], ["Po", "2a", 0, 0, 0], ["Br", "8h", 0.2543, 0.2543, 0], ["Cl", "4e", 0, 0, 0.2393]], "relaxed_in": "r²SCAN+rVV10", "starting_structure": "a guess, made by putting other elements into another crystal's structure, with its cell estimated from like compounds, by learned potentials and a fit to DFT's volumes"}, "values": {"sites": {"Fr": {"Vzz_1e21_V_per_m2": -1.63, "asymmetry": 0.0}, "Po": {"Vzz_1e21_V_per_m2": 19.7, "asymmetry": 0.0}, "Br": {"Vzz_1e21_V_per_m2": 32.5, "asymmetry": 0.03, "isotope": "79Br", "quadrupole_coupling_size_MHz": 243, "highest_NQR_line_MHz": 121}, "Cl": {"Vzz_1e21_V_per_m2": 14.4, "asymmetry": 0.0, "Vzz_axis": "along c (towards a neighbouring Po)", "isotope": "35Cl", "quadrupole_coupling_size_MHz": 28.4, "highest_NQR_line_MHz": 14.2}}}, "ground_state": {"method": "r²SCAN+rVV10", "program": "dft", "energy_above_hull_meV_per_atom": 4, "magnetic_order": "none"}, "notes_on_the_results": {"notes": ["By Löwdin's projections, Cl's p orbital along the axis of Vzz holds 1.65 electrons, and the two across it 1.94 each on average. These counts move charge from anions to cations, so they compare only between sites with like neighbours, and to about 0.03 electron. In our tests such counts followed large changes of a gradient, but not always those of about 10%."]}, "run_times": {"this_property": ["r²SCAN+rVV10 single point with electric field gradients (9 atoms, 5×5×5 k-mesh): 16 s on 4 vCPUs (AMD EPYC).", "r²SCAN+rVV10 single point (9 atoms, 5×5×5 k-mesh): 18 s on 4 vCPUs (AMD EPYC).", "Together these used 2.3 vCPU-minutes."]}}